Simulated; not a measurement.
{"material": "amorphous La₂Sn₂O₇ on 4H-SiC", "family": "amorphous insulators on GaN and silicon carbide", "design": {"channel": "4H-SiC", "host": "La", "guest": "Sn", "share": 0.5, "nitrogen": 0}, "what": "one cell of amorphous La₂Sn₂O₇", "formula": "La18Sn18O63", "method": "Quenched from the melt with the learned potential PET-MAD, which also gave the vibrations, and relaxed with its cell in r²SCAN (our DFT code). The gap with vibrations is from one snapshot, so its difference from the gap at rest is noisy. A gap is at Γ. It passes over one filled level for every 20 anions, and up to as many empty ones that are spread over fewer than ten atoms. The optical permittivity is from r²SCAN in VASP.", "check_against_measurements": {"summary": "Barriers for holes were compared with 18 photoemission values from three groups, mostly of simple oxides on GaN. A change of insulator within one group's values was 0.63 eV off, against 1.03 eV for predicting no change, but among the metal oxides alone it was hardly better than predicting no change. Barriers for electrons failed the same check (1.6 eV off, no better than no change), and oxynitrides, the interface's own dipole and the other properties are unchecked.", "properties": {"barrier for holes": {"bar": "missed, with an error in a change of 0.63 eV, where 0.5 was allowed and predicting no change gives 1.03", "least_change_taken_as_resolved": "0.65 eV"}}, "failed": {"barrier for electrons": "an error in a change of 1.63 eV, against a bar of 0.50 and 1.60 for predicting no change"}}, "known_limit": "Against 12 measured cases on GaN and SiC, ten of this method's conduction edges were within about 0.8 eV, as often high as low. MgO's was about 3 eV too low, and that of an oxide of Al and Ti 1.5 eV too high. So a change in the barrier for electrons between insulators was no better than predicting none.", "caveats": ["By our own rule, a cell is partly crystallised if its cations' strongest Bragg peak is over half a perfect crystal's. Glassy ones have 0.15 to 0.4 of it, and some lie between.", "The hybrid's gaps of these glasses can miss those of real films by about 2 eV either way. Silica's is 9.9 eV against a measured 8.9 (Afanas'ev and Stesmans, 2000), and MgO's barriers on GaN are 2.3 eV for holes and 0.1 for electrons, against a measured 1.2 and 2.8 (Supardan and colleagues, 2019)."], "quench_ps": 14.7, "partly_crystallised": false, "density_g_cm3": 6.143, "optical_permittivity_zz": 3.897, "gap_ev": {"r2scan": 2.873, "hse06": 3.888, "dielectric_dependent_pbe0": 4.689, "dielectric_dependent_pbe0_with_vibrations": 4.604}, "cations": {"La": {"anions_around": 7.111, "median_bond_angstrom": 2.505}, "Sn": {"anions_around": 5.556, "median_bond_angstrom": 2.051}}, "largest_force_left_ev_angstrom": 0.029, "structure_from_learned_potential": {"lattice_angstrom": [[11.497, 0.0, 0.0], [0.0, 11.497, 0.0], [0.0, 0.0, 11.497]], "sites_fractional": [["La", 0.8908, 0.677, 0.2285], ["La", 0.4012, 0.3679, 0.155], ["La", 0.5964, 0.3958, 0.9047], ["Sn", 0.5446, 0.6658, 0.7486], ["Sn", 0.2204, 0.2958, 0.9306], ["O", 0.8864, 0.6282, 0.6197], ["O", 0.7315, 0.15, 0.7477], ["La", 0.8876, 0.1295, 0.8823], ["O", 0.0491, 0.0845, 0.6829], ["O", 0.9369, 0.5184, 0.8862], ["O", 0.8919, 0.7552, 0.0382], ["O", 0.7499, 0.973, 0.8995], ["O", 0.7909, 0.5056, 0.3095], ["La", 0.0708, 0.1397, 0.1492], ["O", 0.4639, 0.1832, 0.245], ["O", 0.4768, 0.9306, 0.1066], ["O", 0.2802, 0.9221, 0.9058], ["O", 0.1732, 0.3946, 0.7953], ["Sn", 0.9283, 0.4088, 0.0279], ["O", 0.5619, 0.587, 0.3293], ["Sn", 0.9137, 0.7968, 0.6736], ["O", 0.6471, 0.9419, 0.3036], ["La", 0.8129, 0.9658, 0.4343], ["O", 0.2239, 0.687, 0.9949], ["Sn", 0.697, 0.2638, 0.6201], ["O", 0.9937, 0.8501, 0.5291], ["Sn", 0.8182, 0.6444, 0.9228], ["Sn", 0.6723, 0.9756, 0.7479], ["O", 0.7904, 0.5345, 0.0659], ["O", 0.0654, 0.424, 0.484], ["O", 0.7966, 0.9274, 0.6367], ["O", 0.0416, 0.2789, 0.9755], ["O", 0.4393, 0.7965, 0.3311], ["O", 0.0182, 0.5094, 0.1443], ["O", 0.5812, 0.3386, 0.4811], ["Sn", 0.6556, 0.527, 0.1872], ["Sn", 0.0913, 0.1016, 0.5098], ["O", 0.8154, 0.769, 0.8081], ["O", 0.8574, 0.0872, 0.0891], ["O", 0.3239, 0.6041, 0.2036], ["Sn", 0.1109, 0.8538, 0.317], ["O", 0.2159, 0.2138, 0.5617], ["O", 0.2413, 0.4475, 0.0279], ["O", 0.7534, 0.7427, 0.4155], ["La", 0.4359, 0.7269, 0.0864], ["La", 0.7357, 0.5519, 0.5086], ["Sn", 0.609, 0.7716, 0.3283], ["O", 0.5222, 0.5358, 0.0693], ["La", 0.3886, 0.1386, 0.6415], ["O", 0.6682, 0.1205, 0.5223], ["O", 0.0905, 0.7228, 0.1913], ["La", 0.9152, 0.3202, 0.3747], ["O", 0.4168, 0.3064, 0.9531], ["O", 0.9348, 0.1247, 0.4496], ["O", 0.062, 0.034, 0.9489], ["O", 0.1826, 0.9736, 0.4344], ["O", 0.9437, 0.8816, 0.2845], ["Sn", 0.1584, 0.0135, 0.8005], ["Sn", 0.5754, 0.1844, 0.382], ["Sn", 0.2123, 0.3439, 0.4467], ["O", 0.2523, 0.2, 0.0812], ["O", 0.2648, 0.1542, 0.8302], ["O", 0.6657, 0.7225, 0.167], ["O", 0.732, 0.1893, 0.3019], ["O", 0.627, 0.3574, 0.1496], ["La", 0.0844, 0.8369, 0.005], ["Sn", 0.7441, 0.2253, 0.1279], ["La", 0.6997, 0.9436, 0.0903], ["O", 0.5426, 0.599, 0.5804], ["O", 0.8391, 0.3507, 0.5593], ["O", 0.4584, 0.5092, 0.7806], ["O", 0.2852, 0.9594, 0.6773], ["O", 0.1808, 0.9523, 0.1878], ["O", 0.3366, 0.4373, 0.5505], ["O", 0.5174, 0.2731, 0.7054], ["O", 0.4429, 0.0902, 0.4545], ["O", 0.0634, 0.8514, 0.7774], ["O", 0.3625, 0.7246, 0.6987], ["La", 0.3637, 0.6049, 0.4019], ["La", 0.1822, 0.7892, 0.5967], ["La", 0.2649, 0.5701, 0.8251], ["Sn", 0.4941, 0.4278, 0.6234], ["O", 0.2035, 0.7332, 0.4023], ["O", 0.1192, 0.2201, 0.3494], ["O", 0.1327, 0.6172, 0.6877], ["O", 0.569, 0.8367, 0.697], ["O", 0.6636, 0.5939, 0.8584], ["O", 0.2926, 0.419, 0.3192], ["La", 0.0071, 0.4654, 0.679], ["La", 0.4259, 0.0967, 0.9932], ["O", 0.903, 0.3027, 0.1706], ["La", 0.378, 0.9931, 0.2908], ["O", 0.6681, 0.4275, 0.686], ["Sn", 0.4029, 0.8737, 0.7863], ["Sn", 0.1746, 0.5783, 0.1253], ["O", 0.6204, 0.1318, 0.0458], ["O", 0.5018, 0.0245, 0.7985], ["O", 0.7928, 0.3048, 0.964], ["O", 0.4768, 0.7514, 0.8925]]}, "structure_after_r2scan": {"lattice_angstrom": [[11.371, 0.235, -0.319], [0.235, 11.551, -0.106], [-0.319, -0.106, 11.633]], "sites_fractional": [["La", 0.8939, 0.673, 0.2394], ["La", 0.3994, 0.375, 0.1538], ["La", 0.5921, 0.4055, 0.9102], ["Sn", 0.5343, 0.6617, 0.7424], ["Sn", 0.2197, 0.3036, 0.9256], ["O", 0.8573, 0.6142, 0.6343], ["O", 0.732, 0.1333, 0.7436], ["La", 0.8775, 0.126, 0.8941], ["O", 0.0611, 0.0904, 0.6717], ["O", 0.929, 0.5081, 0.8921], ["O", 0.8595, 0.7624, 0.0579], ["O", 0.7616, 0.9527, 0.9076], ["O", 0.7917, 0.5029, 0.3089], ["La", 0.0821, 0.1494, 0.145], ["O", 0.4682, 0.1883, 0.2402], ["O", 0.4836, 0.9332, 0.1106], ["O", 0.2979, 0.9353, 0.9091], ["O", 0.171, 0.4034, 0.7893], ["Sn", 0.9265, 0.4072, 0.0319], ["O", 0.5608, 0.5856, 0.3262], ["Sn", 0.9367, 0.7621, 0.682], ["O", 0.6504, 0.9421, 0.3139], ["La", 0.8217, 0.9515, 0.4577], ["O", 0.2094, 0.6943, 0.9848], ["Sn", 0.6982, 0.2585, 0.6241], ["O", 0.9849, 0.8244, 0.5351], ["Sn", 0.8176, 0.6434, 0.9325], ["Sn", 0.6782, 0.9607, 0.7561], ["O", 0.786, 0.5331, 0.0667], ["O", 0.0554, 0.4218, 0.4883], ["O", 0.8019, 0.8938, 0.658], ["O", 0.0425, 0.2825, 0.9705], ["O", 0.4354, 0.802, 0.3296], ["O", 0.0204, 0.5152, 0.1424], ["O", 0.5792, 0.3394, 0.4798], ["Sn", 0.6542, 0.5314, 0.1849], ["Sn", 0.0995, 0.1106, 0.5059], ["O", 0.9127, 0.7481, 0.847], ["O", 0.8681, 0.0866, 0.0956], ["O", 0.3251, 0.6051, 0.1947], ["Sn", 0.1118, 0.859, 0.3055], ["O", 0.2263, 0.2214, 0.5548], ["O", 0.2377, 0.4565, 0.0181], ["O", 0.7514, 0.7348, 0.422], ["La", 0.4275, 0.737, 0.0797], ["La", 0.721, 0.5445, 0.502], ["Sn", 0.6073, 0.7749, 0.3292], ["O", 0.5194, 0.5449, 0.0609], ["La", 0.3952, 0.1291, 0.6365], ["O", 0.6814, 0.1214, 0.516], ["O", 0.0855, 0.7342, 0.1764], ["La", 0.9068, 0.3101, 0.378], ["O", 0.4181, 0.3124, 0.9537], ["O", 0.9371, 0.115, 0.4446], ["O", 0.0643, 0.0371, 0.9439], ["O", 0.1776, 0.9683, 0.439], ["O", 0.937, 0.8729, 0.2958], ["Sn", 0.1644, 0.0198, 0.8016], ["Sn", 0.5803, 0.1854, 0.3804], ["Sn", 0.2078, 0.3525, 0.4426], ["O", 0.2598, 0.2104, 0.0788], ["O", 0.2658, 0.1607, 0.8304], ["O", 0.6594, 0.7208, 0.1734], ["O", 0.7317, 0.1977, 0.2986], ["O", 0.6251, 0.3626, 0.1424], ["La", 0.0495, 0.8371, 0.9821], ["Sn", 0.746, 0.2272, 0.1288], ["La", 0.7137, 0.9384, 0.1051], ["O", 0.5317, 0.5934, 0.5768], ["O", 0.8387, 0.3416, 0.5669], ["O", 0.4519, 0.5099, 0.7751], ["O", 0.2914, 0.9622, 0.6779], ["O", 0.1817, 0.9633, 0.1947], ["O", 0.3294, 0.4488, 0.5425], ["O", 0.5151, 0.2686, 0.697], ["O", 0.4483, 0.0969, 0.4487], ["O", 0.0865, 0.8629, 0.7735], ["O", 0.3557, 0.7252, 0.6975], ["La", 0.3639, 0.6061, 0.3933], ["La", 0.1831, 0.8031, 0.5872], ["La", 0.2522, 0.5821, 0.8175], ["Sn", 0.4884, 0.4241, 0.6211], ["O", 0.198, 0.7328, 0.3958], ["O", 0.116, 0.2221, 0.3497], ["O", 0.0952, 0.6387, 0.689], ["O", 0.5667, 0.8291, 0.7014], ["O", 0.671, 0.6053, 0.846], ["O", 0.2803, 0.4218, 0.3134], ["La", 0.9924, 0.4571, 0.6818], ["La", 0.4327, 0.1007, 0.9913], ["O", 0.908, 0.3045, 0.1716], ["La", 0.3849, 0.9995, 0.2834], ["O", 0.6644, 0.4203, 0.6908], ["Sn", 0.4071, 0.8753, 0.7898], ["Sn", 0.1706, 0.5878, 0.1142], ["O", 0.6313, 0.126, 0.0436], ["O", 0.5114, 0.0206, 0.8028], ["O", 0.7875, 0.3037, 0.9676], ["O", 0.4753, 0.7453, 0.8915]]}, "run_times": ["r²SCAN and HSE06 on the channel's crystal in our DFT code (8 atoms): 8 s on 16 vCPUs (Intel Xeon).", "melt, quench and vibrations of the glass with PET-MAD, 6 runs (99 atoms): 1,789 to 1,853 s each on 4 vCPUs (AMD EPYC).", "r²SCAN relaxation of the glass in our DFT code, 6 runs (99 atoms): 141 to 544 s each on 16 vCPUs (AMD EPYC).", "levels of the glass in our DFT code, once with HSE06 and twice with dielectric-dependent PBE0, 6 runs (99 atoms): 330 to 465 s each on 16 vCPUs (AMD EPYC).", "melt and quench of the insulator on the channel with PET-MAD, 10 runs (268 atoms): 688 to 6,165 s each on 16 vCPUs (AMD EPYC, Intel Xeon).", "r²SCAN relaxation of the stack in our DFT code, 10 runs (364 atoms): 269 to 639 s each on 16 vCPUs (AMD EPYC, Intel Xeon)."]}